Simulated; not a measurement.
{"formula": "Cu2Al2TeS3", "space_group": "C2", "property": "self-trapping of a carrier as a small polaron", "of": {"carrier": "hole"}, "method": {"name": "r²SCAN supercell at one k-point, searched from several distortions in PBEsol, with the carrier's self-interaction avoided by taking its energy from an orbital of the distorted, neutral cell and its forces from a run with a twentieth of it", "program": "VASP 6.6.1, with our DFT code for the permittivities", "known_error": "In 34 cases in oxides and halides, of which only three were free holes, it agreed with measurement on whether a carrier traps itself."}, "notes": ["A starting distortion around a single atom was calculated for Cu, S and Te, and for no other element.", "Only a few of the crystal's bonds and sites were distorted, so a trap elsewhere isn't ruled out.", "The values leave out spin–orbit coupling.", "The remaining notes are on the crystal's structure and ground state.", "r²SCAN puts Cu's and Ag's filled d levels too high, so such a compound's gap is typically 0.6 to 1.1 eV too narrow, and can close."], "values": {"trapping_energy_eV": 0.0}, "structure": {"cell": {"a": 12.073, "b": 5.477, "c": 5.485, "beta": 116.09}, "sites": [["Cu", "4c", 0.1373, 0, 0.8612], ["Al", "4c", 0.1321, 0.5441, 0.4006], ["Te", "2a", 0, 0.2658, 0], ["S", "2b", 0, 0.7727, 0.5], ["S", "4c", 0.25, 0.2785, 0.7402]], "relaxed_in": "r²SCAN", "starting_structure": "a calculated one from the Open Quantum Materials Database"}, "ground_state": {"method": "r²SCAN", "program": "our DFT code", "energy_above_hull_meV_per_atom": 46, "magnetic_order": "none"}, "notes_on_the_results": {"notes": ["The supercell has 48 atoms, and its images lie 10.2 Å apart. In that cell, at one mean-value k-point, away from Γ, VASP relaxed seven starting distortions with PBEsol, in which none bound the hole, and then the likeliest of them with r²SCAN. In r²SCAN, at that k-point, the undistorted cell's highest filled orbital is 65% on Cu, 19% on Te and 15% on S, counting only what lies within spheres about the atoms.", "No self-trapped hole was found. From the likeliest starting structure it spread too far to count as localised in both functionals, even when the forces that it exerts on the atoms were artificially increased. So the trapping energy is given as 0. A large polaron, wider than the cell, isn't ruled out."]}, "run_times": {"this_property": ["Our DFT code, r²SCAN single point (8 atoms, 60 k-points): 9 s on 4 vCPUs (AMD EPYC).", "Our DFT code, r²SCAN DFPT Γ-point phonons, permittivity and Born charges with their ground state (8 atoms, 96 k-points, further k-points of its own for the field's response): 49 s on 16 vCPUs (AMD EPYC).", "pydefect, finite-size charge corrections: 3 s on 4 vCPUs (AMD EPYC)."]}}